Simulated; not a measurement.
{"formula": "In3AlAs4", "space_group": "P-43m", "property": "a dopant's or impurity's charge states, levels and formation energy", "of": {"defect": "Bi on As's site"}, "series": ["Guests on As's site in In3AlAs4 (P-43m)", "Bi on As's site in different crystals"], "results": {"r²SCAN+rVV10": {"method": {"name": "r²SCAN+rVV10 supercell at one k-point, searched from several starting structures in PBEsol, corrected for its size, and set against HSE06's band edges, with the energies of the states that are stable or nearly so from a larger supercell of 96 atoms at four k-points", "program": "VASP 6.6.1 for the supercells and the alignment of the band edges, and our DFT code for the host's permittivities, gap in HSE06 and competing phases, with our own scripts for the search, the relaxations and the size correction", "known_error": "As it's run here, against 16 measured levels of s and p elements on a site (12 in Si or Ge), this method was 0.09 eV off on average, or 7% of the gap (34% at worst), where guessing mid-gap is 31% off. That passed our mark. It gave no value for 2 more. The tests of the method as it's run here weren't blind: the calculation, and our rules for which values count, were refined after results on those cases had been seen, though nothing was fitted to them. Formation energies were checked only for 8 interstitial 3d metals in Si, and were 0.43 eV (16%) from measured ones on average, and mostly too low.", "formation_energies": "They are VASP's, all lowered by 0.06 eV, which is our DFT code's difference from it on single points at a charge of 0, each with its own elements. That is because VASP's PAW files here are lighter."}, "values": {"host_band_gap_in_HSE06_eV": 1.04, "stable_charges": [0], "transition_levels": [], "formation_energy_with_fermi_level_at_valence_band_top_eV": {"+1": 0.68, "0": 0.5}, "formation_energy_with_fermi_level_in_mid_gap_eV": 0.5, "growth_for_these_energies": {"favours_the_defect": "most", "chemical_potentials_from_elements_at_0_K_eV": {"Bi": 0.0, "As": -0.64}, "in_equilibrium_with": ["the phases into which the crystal would decompose, in its place", "solid InBi from the Materials Project", "solid InAs from the Materials Project"]}}, "bader_charges": {"method": "Bader's partition of r²SCAN+rVV10's density in our DFT code, on VASP's structures and spins, in units of e. They are usually much smaller than formal charges.", "by_the_cell's_charge": {"0": {"guest": -0.79, "atom_that_it_replaces": -1.15, "nearest_neighbours": [{"element": "In", "count": 3, "mean_charge": 0.74, "in_the_perfect_crystal": 0.84}, {"element": "Al", "count": 1, "mean_charge": 2.01, "in_the_perfect_crystal": 2.08}]}}}, "second_code": {"method": "Our DFT code repeated the stable states in r²SCAN+rVV10 as single points on VASP's structures and spins, with its own PAW files and its own energies of the elements. It then searched each for a lower electronic state, with the spin free and the atoms held. The structures, the band edges, any change in a larger supercell and any hydrogen-like estimate are taken from the first calculation, so those aren't checked.", "formation_energy_from_the_elements_in_mid_gap": {"VASP_eV": 1.2, "dft_eV": 1.14, "difference_as_percent": -4.8}, "search_by_charge": {"0": "It found no state more than 0.05 eV lower."}}}, "HSE06": {"method": {"name": "HSE06 supercell at one k-point, with the atoms relaxed from where r²SCAN+rVV10 left them after a search in PBEsol, and corrected for its size, with r²SCAN+rVV10's changes of energy in a larger supercell of 96 atoms at four k-points", "program": "Our DFT code, after the semilocal runs in VASP 6.6.1, with our own scripts for the search, the relaxations and the size correction", "known_error": "As it's run here, against 18 measured levels of s and p elements on a site (13 in Si or Ge), this method was 0.08 eV off on average, or 9% of the gap (36% at worst), and mostly too high, where guessing mid-gap is 32% off. That passed our mark. The tests of the method as it's run here weren't blind: the calculation, and our rules for which values count, were refined after results on those cases had been seen, though nothing was fitted to them."}, "values": {"host_band_gap_eV": 1.04, "stable_charges": [0], "transition_levels": []}}, "DD-RSH-CAM": {"method": {"name": "DD-RSH-CAM supercell at one k-point, with the atoms relaxed from where r²SCAN+rVV10 left them after a search in PBEsol, and corrected for its size, with r²SCAN+rVV10's changes of energy in a larger supercell of 96 atoms at four k-points", "program": "Our DFT code, after the semilocal runs in VASP 6.6.1, with our own scripts for the search, the relaxations and the size correction", "known_error": "As it's run here, against 16 measured levels of s and p elements on a site (13 in Si or Ge), this method was 0.10 eV off on average, or 10% of the gap (42% at worst), and mostly too high, where guessing mid-gap is 31% off. That passed our mark. It gave no value for 2 more. The tests of the method as it's run here weren't blind: the calculation, and our rules for which values count, were refined after results on those cases had been seen, though nothing was fitted to them."}, "values": {"host_band_gap_eV": 1.15, "stable_charges": [0], "transition_levels": []}}}, "formation_energy_from_the_elements_in_mid_gap": {"about": "The guest comes from its element at 0 K, and any atom that it replaces returns to its own, so no compound limits their chemical potentials. The Fermi level is in the middle of HSE06's gap, and each method has its own lowest charge there. The elements have r²SCAN's structures and magnetic orders in each method, but for weak moments and moves worth under 0.05 eV, and any change that r²SCAN found in a larger supercell is added in each. Unless it's noted otherwise, the r²SCAN and rev-vdW-DF2 values are VASP's, shifted by our DFT code's difference from it on single points in r²SCAN. The HSE06 value comes from the same code and supercells as its levels, with no dispersion forces. The rev-vdW-DF2 value comes from single points in VASP on r²SCAN's structures and spins, at each charge within 0.5 eV of the lowest in r²SCAN. HSE06's and rev-vdW-DF2's formation energies haven't been checked against measurements.", "r²SCAN+rVV10": {"program": "VASP, shifted towards our DFT code", "charge": 0, "energy_eV": 1.14}, "HSE06": {"program": "our DFT code", "charge": 0, "energy_eV": 1.14, "by_charge_with_fermi_level_at_valence_band_top_eV": {"0": 1.14}}, "rev-vdW-DF2": {"program": "VASP, shifted towards our DFT code", "charge": 0, "energy_eV": 1.16}, "agreement": {"on_the_sign": "they agree", "spread_eV": 0.02, "spread_as_percent_of_the_mean_size": 2}}, "explaining_quantities": {"about": "These are for the first supercell, and the charges that came out stable, except those whose energy is only an estimate. Each functional relaxes from the last one's structure, and stops once it's predicted to gain under 8 meV more (16 in r²SCAN, after its first step), so distances may be a few hundredths of an Å off its own minimum, or still the last one's. One k-point can split bonds that should be equal, by as much as 6% for a soft centre in a narrow gap, and so a splitting of that size doesn't show a real distortion. A guest's move off its site may be false too. Orbitals are Kohn–Sham ones at the supercell's one k-point, which misses the band edges, and count from that functional's own valence-band top with no correction for the cell's charge, so they aren't transition levels. The nearest atoms needn't all be bonded.", "host_band_edges_on_r²SCAN+rVV10's_structure_with_the_mean_potentials_aligned": {"r²SCAN+rVV10": {"valence_band_top_eV": 0.0, "conduction_band_bottom_eV": 0.74}, "HSE06": {"valence_band_top_eV": -0.17, "conduction_band_bottom_eV": 0.87}}, "host_static_permittivity_in_r²SCAN_principal_values": [13.6, 13.6, 13.6], "r²SCAN+rVV10": {"moments_and_shares": "within VASP's atomic spheres", "nearest_atoms_of_the_replaced_atom_Å": {"Al": [2.48], "In": [2.62, 2.62, 2.62]}, "by_charge": {"0": {"no_atom_moved_in_this_functional": true, "nearest_atoms_Å": {"Al": [2.7], "In": [2.8, 2.8, 2.8]}, "guest_off_its_site_Å": 0.01, "largest_move_of_a_host_atom_Å": 0.23, "the_cell's_moment_μB": 0, "highest_filled_orbital": {"eV": -0.34, "percent_on_the_guest": 24}, "lowest_empty_orbital": {"eV": 2.06, "percent_on_the_guest": 0}}}}, "HSE06": {"moments_and_shares": "Hirshfeld's and Voronoi's, in our DFT code", "nearest_atoms_of_the_replaced_atom_Å": {"Al": [2.48], "In": [2.62, 2.62, 2.62]}, "by_charge": {"0": {"no_atom_moved_in_this_functional": true, "nearest_atoms_Å": {"Al": [2.7], "In": [2.8, 2.8, 2.8]}, "guest_off_its_site_Å": 0.01, "largest_move_of_a_host_atom_Å": 0.23, "the_cell's_moment_μB": 0, "highest_filled_orbital": {"eV": -0.38, "percent_on_the_guest": 17}, "lowest_empty_orbital": {"eV": 2.41, "percent_on_the_guest": 1}}}}, "DD-RSH-CAM": {"moments_and_shares": "Hirshfeld's and Voronoi's, in our DFT code", "nearest_atoms_of_the_replaced_atom_Å": {"Al": [2.48], "In": [2.62, 2.62, 2.62]}, "by_charge": {"0": {"no_atom_moved_in_this_functional": true, "nearest_atoms_Å": {"Al": [2.7], "In": [2.8, 2.8, 2.8]}, "guest_off_its_site_Å": 0.01, "largest_move_of_a_host_atom_Å": 0.23, "the_cell's_moment_μB": 0, "highest_filled_orbital": {"eV": -0.37, "percent_on_the_guest": 18}, "lowest_empty_orbital": {"eV": 2.44, "percent_on_the_guest": 1}}}}}, "structure": {"host": {"relaxed_in": "r²SCAN+rVV10", "relaxed_by": "our DFT code", "cell": {"a": 5.973}, "sites": [["In", "3c", 0, 0.5, 0.5], ["Al", "1a", 0, 0, 0], ["As", "4e", 0.2392, 0.2392, 0.2392]], "starting_structure": "an ordered model of a disordered alloy, made by putting other elements into a structure from the Materials Project or the Crystallography Open Database and relaxing it with the learned potential PET-OMat"}, "defect_in_r²SCAN+rVV10": {"supercell_vectors_Å": [[-5.973, -5.973, 5.973], [-5.973, 5.973, 5.973], [-5.973, 0.0, -11.945]], "the_16_nearest_atoms_from_the_guest_by_charge_Å": {"0": [["Al", -1.55, -1.56, -1.56], ["In", 1.67, -1.51, 1.67], ["In", 1.66, 1.67, -1.51], ["In", -1.5, 1.68, 1.66], ["As", -2.9, -2.9, -0.01], ["As", -2.89, 0.01, -2.91], ["As", 0.01, -2.91, -2.91], ["As", -2.88, 0.01, 3.12], ["As", 3.15, 0.01, -2.87], ["As", 0.0, -2.89, 3.14], ["As", 3.14, -2.89, 0.0], ["As", -2.89, 3.16, 0.0], ["As", 0.01, 3.16, -2.9], ["As", 3.16, 0.02, 3.16], ["As", 3.16, 3.17, 0.01], ["As", 0.02, 3.17, 3.16]]}}}, "notes": {"on all the methods": ["Charges from +4 to −2 were calculated, in a supercell of 48 atoms whose images lie 10.3 Å apart. There, at one mean-value k-point, away from Γ, VASP relaxed 41 defect structures with PBEsol, and then, with r²SCAN+rVV10, the best at each charge that the defect held. A relaxation stops, often at its first step in the second functional, once it is predicted to gain under 4 meV more in the first or 8 meV in the second (16 after its first step), and that gain is counted. One that runs out of steps may have up to 50 meV left. The size correction (after Kumagai and Oba) uses a static permittivity of 13.6. Of the structures in PBEsol, 8 began from random distortions, at charges of +1 and 0. Where PBEsol left other forms near the best there, the lowest few were relaxed in r²SCAN+rVV10 too. Last, one in PBEsol began from the best structure of a nearby charge. That stage found no clearly lower state that is counted.", "At a charge of 0, it has 1 Al at 2.70 Å and 3 In at 2.80 Å, where As had 1 Al at 2.47 Å and 3 In at 2.63 Å.", "Spin–orbit coupling is left out, and could move a level in the 6p shell of Bi by half an eV or more, though hardly one in its 6s shell.", "An electron that might trap itself beside it wasn't sought.", "Only the nearest neighbours are listed, so longer bonds may be left out.", "Every value leaves out spin–orbit coupling, which in r²SCAN+rVV10 narrows the host's gap by 0.10 eV (14%).", "The host was relaxed with its symmetry kept. On a coarser k-mesh that both codes took, VASP's gap with the supercell's PAW files differs from our DFT code's in HSE06 by −0.013 eV (−1.3%), and in DD-RSH-CAM by −0.074 eV (−6.4%). The conduction-band bottom is set by our DFT code's gap, so depths below it from VASP's cells would change by as much against VASP's own.", "DD-RSH-CAM's share of exact exchange comes from the electronic permittivity in r²SCAN, and wasn't made self-consistent. Fitted to the screening in the random-phase approximation on r²SCAN's bands, its inverse range is 1.17 Å⁻¹.", "The search can still miss a lower structure. In 91 settled defects of a random sample, twelve further random starting structures at each charge that they held lowered the least energy at some Fermi level by over 0.1 eV in 11, in r²SCAN's first supercell. The median of those falls was 0.4 eV (17% of the gap), and the largest 1.9 eV. Counting unstable charges too, 27 of 424 states fell by over 0.1 eV. This record's values include no such further random structures.", "To scale any error here, 0.1 eV is 9.6% of this crystal's gap in HSE06. The tests and other runs of ours that the methods' notes cite mostly used earlier builds of the programs."], "on r²SCAN+rVV10": ["Aligned by the mean electrostatic potential, HSE06's valence-band top lies 0.17 eV below r²SCAN+rVV10's, and its conduction-band bottom 0.13 eV above r²SCAN+rVV10's, whose gap is 0.74 eV with the supercell's settings. Unless it is said below, a deep level stays put while those edges move, so its depth changes by that edge's shift.", "With r²SCAN+rVV10, VASP also relaxed the states that are stable or nearly so in a larger supercell, of 96 atoms whose images lie 14.6 Å apart, and corrected them likewise. That changed their energies by +0.01 eV at 0. In that cell they and the perfect crystal were last relaxed with four k-points in place of one, which by itself changed their energies by up to 0.01 eV. One more state was run in that cell, but at a charge of +1, a carrier that was held in the first cell didn't stay localised there by our test, which can be too strict, so its energy is less sure. The results include those changes, while the structures are the first cell's. Any other charge takes the change of the nearest one that was repeated. Counting from the valence-band top, the first cell alone gave no level in the gap.", "Where one more hole or electron leaves the structure and the other spins much as they were, the number of such carriers that are taken to move with their band edge grows by at most one, and beyond the stable charges it doesn't fall. ", "The defect is neutral at every Fermi level, with no level in the gap. No positive state was found to be stable in the gap (though the crossing (+1/0) lies only 0.18 eV inside the valence band).", "These energies put the crystal 8 meV per atom above its competing phases of other formulas, which is within the functional's error, so it is taken as level with them, which narrows the chemical potentials' range or fixes them.", "These numbers aren't settled, and are only for information. With the Fermi level at the valence-band top, the formation energy came out at 3.34 eV at a charge of +4.", "With the Fermi level at the valence-band top, the formation energy is 4.92 eV at a charge of −2. By these runs that charge is never stable, and in a larger cell the defect may not keep it.", "At a charge of +2, where it isn't stable, the last carriers may be the band's own, which only so small a cell holds near the defect.", "The chemical potentials rest on energies at 0 K in r²SCAN+rVV10, by our DFT code, of the elements, the host and any competing phases, each relaxed within its symmetry and searched for lower magnetic states in small cells. Those phases were picked from lists of known and predicted crystals by earlier calculations and learned potentials' estimates, so one may have been missed. Unmeasured cells that seem to be only the host with a little of the guest weren't counted.", "The formation energy depends only on the difference between the two chemical potentials, and other pairs may give the same."], "on HSE06": ["Our DFT code then relaxed the perfect cell and five of the defect's structures in HSE06, on the same lattice but without dispersion forces. The perfect cell's atoms hardly moved. The valence-band top and the gap of 1.04 eV are HSE06's by our DFT code for the crystal's own cell, whose atoms were relaxed likewise, but on a k-mesh and with its symmetry kept. That hardly changed the gap.", "At each structure's end our DFT code searched for a lower electronic state, with the net spin free. The atoms were held in that search, so it can miss a state that is lower only once they have moved. For the states that count it found none more than 0.03 eV lower.", "With r²SCAN+rVV10, VASP also relaxed the states that are stable or nearly so in a larger supercell, of 96 atoms whose images lie 14.6 Å apart, and corrected them likewise. That changed their energies by +0.01 eV at 0. In that cell they and the perfect crystal were last relaxed with four k-points in place of one, which by itself changed their energies by up to 0.01 eV. One more state was run in that cell, but at a charge of +1, a carrier that was held in the first cell didn't stay localised there by our test, which can be too strict, so its energy is less sure. HSE06 wasn't run in that cell, and its energies at those charges are given the same changes. Any other charge takes the change of the nearest one that was repeated.", "The defect is neutral at every Fermi level, with no level found in the gap. No positive state was found to be stable in the gap (though the crossing (+1/0) lies only 0.26 eV inside the valence band). No negative state was found to be stable in the gap.", "Counting from the valence-band top, the study from r²SCAN+rVV10's energies, in the same gap, has no level in the gap.", "The defect's own relaxation in HSE06 gained 0.17 eV at +4, 0.04 eV at +2, 0.01 eV at +1, 0.00 eV at 0 and 0.01 eV at −2."], "on DD-RSH-CAM": ["Our DFT code then relaxed the perfect cell and five of the defect's structures in DD-RSH-CAM, on the same lattice but without dispersion forces. The perfect cell's atoms hardly moved. The valence-band top and the gap of 1.15 eV are DD-RSH-CAM's by our DFT code for the crystal's own cell, whose atoms were relaxed likewise, but on a k-mesh and with its symmetry kept. That hardly changed the gap. DD-RSH-CAM's share of exact exchange falls from 100% at short range to 9% at long range, which is the inverse of the crystal's electronic permittivity, and is half way between at 0.4 Å.", "At each structure's end our DFT code searched for a lower electronic state, with the net spin free. The atoms were held in that search, so it can miss a state that is lower only once they have moved. For the states that count it found none more than 0.03 eV lower.", "With r²SCAN+rVV10, VASP also relaxed the states that are stable or nearly so in a larger supercell, of 96 atoms whose images lie 14.6 Å apart, and corrected them likewise. That changed their energies by +0.01 eV at 0. In that cell they and the perfect crystal were last relaxed with four k-points in place of one, which by itself changed their energies by up to 0.01 eV. One more state was run in that cell, but at a charge of +1, a carrier that was held in the first cell didn't stay localised there by our test, which can be too strict, so its energy is less sure. DD-RSH-CAM wasn't run in that cell, and its energies at those charges are given the same changes. Any other charge takes the change of the nearest one that was repeated.", "The defect is neutral at every Fermi level, with no level found in the gap. No positive state was found to be stable in the gap (though the crossing (+1/0) lies only 0.20 eV inside the valence band). No negative state was found to be stable in the gap.", "Counting from the valence-band top, the study from r²SCAN+rVV10's energies, in HSE06's gap of 1.0 eV, has no level in the gap.", "The defect's own relaxation in DD-RSH-CAM gained 0.11 eV at +4, 0.03 eV at +2, 0.01 eV at +1, 0.00 eV at 0 and 0.01 eV at −2."]}, "run_times": ["HSE06 single point, with a search for lower states, in our DFT code (48 atoms): 138 s on 8 vCPUs (AMD EPYC).", "HSE06 relaxation, with a search for lower states, in our DFT code, 6 runs (48 atoms): 60 to 887 s each on 8 vCPUs (AMD EPYC, Intel Xeon).", "HSE06 band edges of the host in our DFT code (8 atoms): 7 s on 16 vCPUs (AMD EPYC).", "HSE06 relaxation of the host's own cell in our DFT code (8 atoms): 22 s on 8 vCPUs (Intel Xeon).", "HSE06 band edges of the host in our DFT code (8 atoms): 18 s on 8 vCPUs (AMD EPYC).", "DD-RSH-CAM single point, with a search for lower states, in our DFT code (48 atoms): 179 s on 8 vCPUs (AMD EPYC).", "DD-RSH-CAM relaxation, with a search for lower states, in our DFT code, 6 runs (48 atoms): 82 to 1,272 s each on 8 vCPUs (AMD EPYC, Intel Xeon).", "DD-RSH-CAM band edges of the host in our DFT code (8 atoms): 8 s on 16 vCPUs (AMD EPYC).", "DD-RSH-CAM relaxation of the host's own cell in our DFT code (8 atoms): 57 s on 8 vCPUs (Intel Xeon).", "DD-RSH-CAM band edges of the host in our DFT code (8 atoms): 63 s on 8 vCPUs (Intel Xeon).", "HSE06 single point of a reference in our DFT code, 2 runs (2 atoms): 16 to 28 s each on 8 vCPUs (AMD EPYC).", "r²SCAN+rVV10 single point, with a search for lower states, in our DFT code, 2 runs (48 atoms): 31 to 80 s each on 8 vCPUs (AMD EPYC, Intel Xeon).", "r²SCAN+rVV10 single point of a reference in our DFT code, 2 runs (2 atoms): 4 to 8 s each on 8 vCPUs (AMD EPYC, Intel Xeon)."]}